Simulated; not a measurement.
{"formula": "SrMnGe3", "space_group": "P6_3/mmc", "property": "optical response and colour of a metal", "method": {"name": "r²SCAN", "program": "dft", "known_error": "In our tests on 21 metals, its reflectance near 633 nm missed the measured one by 4 percentage points in the median, but by 19 to 28 in copper, TiN and AuAl₂, and in an earlier test by 38 in VN."}, "notes": ["The spectrum is that of independent particles, without local fields or spin–orbit coupling. The free electrons' damping isn't calculated, but taken as 0.1 eV. The transitions between bands are smeared by 0.1 eV, and their lifetimes, which would smooth peaks and dips, are left out.", "A reflectance is a flat surface's at normal incidence, and the colour is that of its mirror reflection in daylight. They and ε are means over polarisations. The film is free-standing and has that mean ε, and the sunlight is AM1.5G. The sphere is far smaller than the wavelength, and a value for a range is a mean over photon energy. The dip is the lowest clear local minimum from 390 to 750 nm, and its place is only rough.", "These are the figures of the magnetic order that is given, and can change much with that order. The plasma energy and colour can be far off if the moments are false.", "The lowest plasmon is taken as the first energy at which ε₁ rises through zero with an ε₂ under 2, or under 5 if that zero is sharp. The strongest peak of energy loss can lie far higher. Over 8 eV ε₁ often grazes zero, so the plasmon can be many eV wide, and another zero could have counted. Its energy hasn't been tested against measurement.", "The remaining notes are on the crystal's structure and ground state.", "r²SCAN can give a metal moments that are too large, or that the real one lacks, and can choose the wrong order."], "structure": {"cell": {"a": 6.211, "c": 5.935}, "sites": [["Sr", "2c", "1/3", "2/3", 0.25], ["Mn", "2a", 0, 0, 0], ["Ge", "6h", 0.8055, 0.611, 0.25]], "relaxed_in": "r²SCAN", "starting_structure": "a calculated one from the Alexandria database"}, "values": {"unscreened_plasma_energy_of_free_electrons_eV": 2.91, "least_unscreened_plasma_energy_over_polarisations_eV": 2.78, "polarisation_of_plasmon_and_onset": "along c", "lowest_plasmon_eV": 15.75, "interband_onset_eV": null, "reflectance_percent": {"450 nm": 54, "550 nm": 57, "633 nm": 55, "650 nm": 56}, "permittivity_at_633_nm": {"ε1": 4.7, "ε2": 26}, "dip_in_reflectance": {"wavelength_nm": 420, "reflectance_percent": 51}, "interband_ε2": {"0.5 eV": 19, "0.75 eV": 21, "1 eV": 25, "1.25 eV": 38, "1.5 eV": 31, "2 eV": 26, "3 eV": 18, "5 eV": 6.7}, "colour_CIELAB": {"L*": 80, "a*": -1, "b*": 2, "C*": 3}, "sunlight_absorbed_by_an_opaque_piece_percent": 44, "daylight_through_a_10_nm_film_percent": 18, "width_of_hyperbolic_range_eV": 0.0, "absorption_of_a_small_sphere_in_water_um2_per_um3": {"400 to 700 nm": 12, "700 to 1350 nm": 3.6}, "mean_interband_ε2_from_800_to_2500_nm": 27}, "ground_state": {"method": "r²SCAN", "program": "dft", "energy_above_hull_meV_per_atom": 93, "magnetic_order": "ferromagnetic"}, "notes_on_the_results": {"notes": ["The free electrons' plasma energy is 2.91 eV (2.8 across c and 3.2 along c). The plasmon is given for light polarised along c, where the crystal conducts best. That polarisation's ε₁ first rises through zero at 0.63 eV, but with an ε₂ of 22 that is too damped to count as a plasmon. The lowest zero that is sharp, or has little loss, is the plasmon at 15.75 eV.", "Up to 8 eV, the mean ε₂ of the transitions between bands has a local peak of 37 at 1.3 eV. For light polarised along c, the ε₂ of the transitions between bands is already over 1 at 0.3 eV, the lowest energy that is looked at, so no onset is given. A clear window, in which it stays under 1 just above the plasmon, is looked for only where the plasmon lies under 5 eV.", "At 633 nm, depending on the polarisation, it reflects 58% across c and 51% along c, a contrast of 7 points.", "The absorption of a small sphere of it in water has no strong, clear peak between 0.5 and 5 eV, but rises to 77 μm² per μm³ by 5 eV. The sphere's plasmon needs ε₁ near −3.5 and a small ε₂.", "From 2.89 eV to 3.22 eV, ε₁ is negative for one polarisation and positive for another, and that is the widest of several such stretches. But to count as hyperbolic it has to be larger in size than ε₂ in both, and no such range is 0.05 eV wide. Within that stretch it comes nearest at 3.07 eV, where ε is −1.6 + 20i across c and 1.1 + 15i along c."]}, "run_times": {"this_property": ["r²SCAN single point with independent-particle optics (10 atoms, 576 k-points, 149 bands, k·p interpolation between the k-points, spin-polarised): 59 s on 16 vCPUs (AMD EPYC)."]}}